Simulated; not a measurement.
{"film": "amorphous In–Zn oxide (In:Zn = 1:3)", "defect": "one added H", "method": "Plane-wave PAW DFT in VASP 6.6.1, with the potentials In_d, Ga_d_GW, Zn, O and H, at 450 eV, in a periodic amorphous cell of about 72 metal atoms, made self-consistent at the one k-point (¼, ¼, ¼). Each run begins with a rough one in PBEsol, which in a charged cell gives a BRMIX warning, as it starts from neutral atoms. Every run is a single point at a structure that r²SCAN relaxed in our DFT code, in a cell that a learned potential had quenched. A defect's structure is a minimum from a search about one site. It needn't be the lowest there, nor its charge the stable one. The cell has one defect for about 100 O, and a uniform background cancels any charge. Its O are matched to the perfect film's by the least movement, which also names any vacant site, and a distance from the defect is from the nearest of that site and its H. r²SCAN and LAK are meta-GGAs, and HSE06 is a screened hybrid. A shift is a core electron's binding energy, as XPS sees it, less its element's mean in the perfect cell. An initial-state shift has no hole, and is that of the depth of r²SCAN's 1s level, for the metals too. A shift with the hole comes from the cost in total energy of taking an electron from one atom's O 1s, In 3d, Ga 2p or Zn 2p shell and out of the cell, while the valence electrons relax, without spin, and the atoms and the other core electrons are held. That cost less the 1s level's depth is set against its mean over eight O, or two atoms of that metal, drawn at random from the perfect cell, and the difference is added to the initial-state shift. A defect's cell is aligned with the perfect one on the levels of the half of the atoms that lie furthest from the defect. The atoms described are any hydroxyl's O, the nearest metal to any H on metal and, where electrons are trapped, the nearby metal or pair of metals whose spheres gain most s electrons in r²SCAN. Beside an H, those must also match the metals that hold the electrons in our DFT code. If that leaves no O or no metal, the most changed one is added, which is that within 4 Å whose 1s level the defect moves most, up or down. In, Ga and Zn count as bonded to O within 2.65, 2.35 and 2.5 Å, and to H within 2.45, 2.2 and 2.25, and H to O within 1.3.", "film's_making": "The film is modelled by 7 cubic, periodic and stoichiometric cells of 153 atoms, with no surface and no hydrogen of their own. A learned potential cooled each from a melt, at 30 K/ps from 1,900 to 700 K, at no pressure. Most compositions were cooled more slowly, but those like this one then tend to crystallise. 3 more of this film's cells were dropped for beginning to crystallise. r²SCAN relaxed the cells to zero pressure, though a cube keeps a shear stress of about 1 GPa, and aged them: it put a vacancy (neutral, and +2) or a proton at each O, or a hydride beside each metal atom, relaxed, undid that and relaxed again, and kept any form that was over 0.04 eV lower with no O–O or metal–metal bond. A wider search can still find lower ones. A sputtered or ALD film isn't made so, and its structure may differ.", "known_errors": "An initial-state shift can have the wrong sign beside a defect: in our first 450 or so defects, r²SCAN's hole added 0.4 to 1.0 eV at a hydroxyl, and took 0.3 to 1.0 eV from a metal with trapped electrons, 0.2 ± 0.1 from a hydride's metal and 0.1 ± 0.2 from an O beside a vacancy. Beside a charged defect that was alone, with no free carriers, the shifts would be roughly 0.2 eV higher for each positive charge and lower for each negative one, which can be 100% of them, and that isn't added. The few drawn atoms leave the zero of the shifts with a hole unsure by about 0.04 eV, or 8% of a shift of 0.5 eV. In five defects' cells, a cutoff of 600 eV or four k-points moved r²SCAN's shifts by at most 0.01 eV, or 2% of their mean size. Between gases, such shifts were within about 5% of those of PySCF with all electrons, though each metal had only two or three gases. No larger cell was tried, and no second code has repeated a film.", "lab_check": "Against hydroxyls' measured O 1s shifts in eight crystalline hydroxides and oxyhydroxides, r²SCAN's were 14% (0.16 eV) off on average, mostly too small, which passes our bar of 25%. LAK's and HSE06's were 12% off. In amorphous InGaZnO₄, ZnGa₂O₄ and ZnAl₂O₄, seven separations of O 1s from a metal's line, less the same in that metal's own oxide, were 92% (0.23 eV) off in r²SCAN, which misses that bar, though the sources themselves scatter by 0.1 to 0.3 eV. The shifts of metal–metal bonds in GaSe and InSe had the right sign and were 33% too small, but are too few for a test. No shift at a vacancy or a hydride was checked.", "series": "XPS shifts: added H atoms in amorphous In–Zn oxide (In:Zn = 1:3)", "cell": {"name": "cell 3, site 128", "atoms_with_no_defect": "In18 Zn54 O81", "side_Å": 12.39, "film's_density_g/cm³": 6.03}, "charge": "−1", "hydrogen_is": "a hydroxyl", "atoms_within_4_Å_of_the_defect_or_described_below,_by_their_numbers_in_this_cell,_xyz_in_Å": "H 153: 0.00 0.00 0.00; O 95: 0.02 -0.21 -0.95; O 136: -0.23 -0.07 1.76; Zn 64: 1.67 -0.61 1.23; Zn 28: -1.75 0.89 -1.12; O 141: -0.17 2.33 -0.68; In 7: -0.65 -2.33 -0.55; In 11: -0.42 2.11 1.43; In 5: 1.40 1.36 -1.74; O 128: 2.46 0.92 0.16; Zn 29: -2.15 -0.85 1.38; O 111: -2.37 -1.19 -0.51; O 90: 1.28 -2.36 0.34; O 152: -2.40 1.58 0.71; O 76: 0.31 -2.38 -2.54; O 81: 2.34 -0.42 -2.57; In 15: 2.34 -2.31 -1.56; Zn 69: 0.64 -0.70 -3.61; Zn 70: -0.59 0.09 3.74; O 101: -1.82 -2.84 1.73; O 100: 0.17 1.17 -3.66; O 117: 1.37 2.70 2.43; Zn 65: 2.79 2.62 1.02; In 6: -3.32 -0.80 -2.51", "about_this_form": ["In r²SCAN this form's highest filled level lies over the conduction edge or within 0.3 eV of it, so in a larger cell the band may take its electrons.", "Its H is bonded as at charge +1, and metals nearby trap the two further electrons. Except in Ga-rich films with no In, such forms nearly always lie over their site's form at +1 in HSE06, even with the Fermi level at the conduction edge.", "The film doesn't go back once this defect is undone, so its changes include a lasting rearrangement."], "atoms": [{"line": "O 1s of atom 95", "is": "a hydroxyl's O", "neighbours_(and_how_many_O_each_metal_has)": "Zn at 2.09 Å (4 O), In at 2.24 Å (6 O), In at 2.26 Å (6 O); H at 0.976 Å", "from_the_defect_Å": 0.98, "in_the_perfect_film": "Zn at 1.87 Å (4 O), Zn at 1.96 Å (4 O), In at 2.03 Å (5 O)", "moved_from_there_Å": 3.46, "initial-state_shift_in_r²SCAN_eV": 0.22, "of_which_the_change_from_the_perfect_film_eV": 0.72, "shift_with_the_hole_eV": {"r²SCAN": 0.87, "LAK": 1.01, "HSE06": 0.87}}, {"line": "In 3d of atom 6", "is": "a metal with a share of the trapped electrons", "neighbours": "O at 2.13, 2.25, 2.25 and 2.27 Å; nearest metal Zn at 2.70 Å", "from_the_defect_Å": 4.24, "in_the_perfect_film": "O at 2.03, 2.09, 2.12, 2.24 and 2.26 Å; nearest metal Zn at 3.00 Å", "moved_from_there_Å": 0.25, "s_electrons_gained_in_r²SCAN": 0.11, "initial-state_shift_in_r²SCAN_eV": 0.31, "of_which_the_change_from_the_perfect_film_eV": 0.3, "shift_with_the_hole_eV": {"r²SCAN": -0.25, "LAK": -0.27, "HSE06": -0.3}}], "other_atoms_within_4_Å": {"columns": "the atom (and its neighbours), its distance from the defect in Å, its initial-state shift in r²SCAN, and the change in that from the perfect film, in eV", "rows": ["O 136 (InZn3) 1.77 0.41 0.11", "Zn 64 (4 O) 2.16 0.12 0.02", "Zn 28 (4 O) 2.26 0.84 0.71", "O 141 (In2Zn2) 2.43 -0.28 -0.65", "In 7 (6 O, was 5 O) 2.48 0.09 -0.20", "In 11 (6 O) 2.58 -0.07 -0.04", "In 5 (6 O, was 5 O) 2.62 -0.45 -0.44", "O 128 (InZn3) 2.64 0.28 -0.26", "Zn 29 (4 O, was 5 O) 2.69 0.29 -0.04", "O 111 (In2Zn2) 2.70 -0.48 -0.64", "O 90 (In2Zn2) 2.70 0.10 -0.22", "O 152 (InZn3, was InZn4) 2.96 -0.12 -0.04", "O 76 (In2Zn2) 3.49 0.28 -0.17", "O 81 (In2Zn2) 3.50 -0.29 -0.32", "In 15 (6 O) 3.64 -0.17 -0.03", "Zn 69 (4 O) 3.73 0.04 -0.14", "Zn 70 (4 O) 3.79 0.34 0.17", "O 101 (In2Zn3, was In2Zn2) 3.79 0.27 -0.13", "O 100 (InZn3) 3.85 -0.04 -0.02", "O 117 (In2Zn2) 3.88 0.09 -0.09", "Zn 65 (4 O) 3.96 0.03 -0.06"]}, "initial-state_shifts_in_r²SCAN_of_the_cell's_80_O_other_than_a_hydroxyl's": {"mean_change_from_the_perfect_film_of_the_11_within_4_Å_eV": -0.22, "greatest_eV": {"here": 0.61, "at_the_same_sites_in_the_perfect_film": 0.59}, "number_over_+0.8_eV": {"here": 0, "at_the_same_sites_in_the_perfect_film": 0}}, "rough_addition_to_the_shifts_beside_the_defect_if_it_were_alone,_with_no_background_or_free_carriers,_as_a_point_charge_in_the_film's_calculated_static_permittivity_eV": -0.21, "mean_seconds_for_one_hole_on_16_vCPUs,_with_the_last_two_starting_from_r²SCAN's_orbitals": {"the start in PBEsol": 187, "r²SCAN": 346, "LAK": 510, "HSE06": 2057}, "run_times": ["r²SCAN ground state, with core levels and field gradients, in VASP, 2 runs (153 to 154 atoms): 362 to 567 s each on 16 vCPUs (AMD EPYC, Intel Xeon).", "single points with a core hole in r²SCAN, then LAK, then HSE06, in VASP, 2 runs (154 atoms): 2,783 to 3,424 s each on 16 vCPUs (AMD EPYC, Intel Xeon).", "LAK ground state, with core levels and field gradients, in VASP (154 atoms): 409 s on 16 vCPUs (AMD EPYC).", "HSE06 ground state, with core levels and field gradients, in VASP (154 atoms): 2,451 s on 16 vCPUs (AMD EPYC)."]}